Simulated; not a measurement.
{"formula": "La2TeI2", "space_group": "R-3m", "property": "band gap", "method": {"name": "HSE06, without phonons or spin–orbit coupling", "program": "dft", "known_error": "In our tests HSE06 closed several narrow gaps, of up to 0.3 eV, and an optical one of 0.75 eV. A zero can also be false where the real crystal has a lower symmetry."}, "notes": ["The calculation keeps the crystal's symmetry, so it could miss a gap that needs orbitals or charges to order, or atoms to pair."], "structure": {"cell": {"a": 4.517, "c": 32.745}, "sites": [["La", "6c", 0, 0, 0.3876], ["Te", "3a", 0, 0, 0], ["I", "6c", 0, 0, 0.2172]], "relaxed_in": "r²SCAN+rVV10", "starting_structure": "a calculated one from the Materials Project"}, "values": {"band_gap_eV": 0.0, "band_gap_with_spin_orbit_eV": null}, "ground_state": {"method": "r²SCAN+rVV10", "program": "dft", "energy_above_hull_meV_per_atom": 0, "band_gap_eV": 0.0, "band_gap_with_spin_orbit_eV": 0.0, "magnetic_order": "none"}, "notes_on_the_results": {"notes": ["HSE06 with spin–orbit coupling wasn't run, since so plain a metal would have no gap with it either."]}, "run_times": {"this_property": ["HSE06 single point with band energies (5 atoms, 100 k-points, bands at 7 k-points): 1.9 min on 16 vCPUs (AMD EPYC)."]}}